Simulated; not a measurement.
{"formula": "LaCu2F8", "space_group": "C2", "property": "electronic permittivity and Born charges", "method": {"name": "HSE06 perturbation theory, with the ions held, on the structure from r²SCAN", "program": "dft", "known_error": "In our tests of HSE06 on 15 magnetic insulators, beside four in which it gave no value or didn't finish, the electronic permittivity was typically 6% from the measured one, and no crystal's mean error was much over 10%, except in two compounds of Eu, whose values were 20 and 51% too high."}, "notes": ["HSE06, or a U, can also open a gap in a crystal that is really a metal, and an insulator's response then doesn't apply to it.", "The remaining notes are on the crystal's structure and ground state.", "Without a U, r²SCAN can turn an insulating oxide or halide with moments into a metal.", "r²SCAN can give a metal moments that are too large, or that the real one lacks, and can choose the wrong order."], "caution": "Some of these results are doubtful; see the notes after them.", "values": {"electronic_permittivity": null, "refractive_index": null, "principal_refractive_indices": null, "birefringence": null, "reflectance_below_the_gap": null, "electronic_polarisability_Å3_per_formula_unit": null, "electronic_permittivity_tensor": null, "born_charges_e": null}, "structure": {"cell": {"a": 11.654, "b": 4.739, "c": 5.442, "beta": 107.66}, "sites": [["La", "2a", 0, 0, 0], ["Cu", "4c", 0.2451, 0.0688, 0.7409], ["F", "4c", 0.0938, 0.2065, 0.7115], ["F", "4c", 0.0994, 0.4288, 0.1965], ["F", "4c", 0.1848, 0.9033, 0.3961], ["F", "4c", 0.1865, 0.7643, 0.9273]], "relaxed_in": "r²SCAN", "starting_structure": "a calculated one from the Alexandria database"}, "ground_state": {"method": "r²SCAN", "program": "dft", "energy_above_hull_meV_per_atom": 69, "magnetic_order": "antiferromagnetic", "kind_of_order_is_decided_in_this_method": false}, "notes_on_the_results": {"notes": ["No permittivity is given. In HSE06 the crystal doesn't keep its magnetic order.", "The crystal has no gap in r²SCAN, and a separate run found one of 1.08 eV in HSE06.", "The remaining notes are on the crystal's structure and ground state.", "The crystal's relaxation began in space group I222 with 11 atoms in the primitive cell, and didn't keep that symmetry.", "The magnetic order is undecided, since a start with parallel spins from this structure ends lower.", "Against the structure on which the magnetic orders were first compared, the lowest one's relaxation strains the crystal by up to 9.8% and shifts atoms by up to 0.84 Å.", "Relaxed from the crystal's structure, a start with parallel spins ends as low or lower, so the magnetic order is in doubt.", "The ground state's Fermi level lies about 0.1 eV above a gap of about 1.1 eV, with 1 electron between them for every 11 atoms, and about 0.2 eV below a gap of about 0.7 eV, with 1 hole between them for every 11 atoms."]}, "run_times": {"this_property": ["HSE06 single point (11 atoms, 60 k-points, spin-polarised): 56 s on 16 vCPUs (AMD EPYC)."]}}